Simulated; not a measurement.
{"fragment": "CHCCHCHCHC", "formula": "C6H4", "face": "Ir(111)", "about": "Part of a network of reactions for the thermal atomic layer deposition of Ir on itself. The slab was cut from the crystal at rev-vdW-DF2's lattice (a = 3.859 Å), and is 11.1 Å thick, with its lowest 67% of atoms held. In rev-vdW-DF2's tests of this slab with Cl, CO and an adatom, a finer k-mesh than the energies' moved an energy of adsorption by up to 0.02 eV (1.0%), a wider cell (where the site was the same) by 0.05 eV (2.3%), and more held layers by 0.06 eV (2.9%), where the percentages are of those energies' mean size.", "method": "Plane-wave PAW DFT. rev-vdW-DF2 made the structures and vibrations, from starts that learned potentials proposed, and r²SCAN+rVV10, optB88-vdW and RPBE are single points on those structures. optB88-vdW is close kin to rev-vdW-DF2, so their agreement shows little, and RPBE has no dispersion, so it binds large fragments too weakly. A star marks what is adsorbed. Each fragment is alone in its cell on a clean face, where a film that grows is crowded and rough. Energies are electronic, with no zero-point energy unless they say so. The slab is Ir96, with its lowest 64 atoms held, in a cell of 1.03 nm² by 30 Å, with a dipole correction. Its k-mesh is 2×2 shifted for structures and 3×3 shifted for energies, which are extrapolated from a Gaussian smearing of 0.2 eV. Each energy had a search for lower electronic states. rev-vdW-DF2's also tested for a magnet, and the other methods have spin only where it found one. Free molecules and solids were relaxed in rev-vdW-DF2 too, in cells and meshes of their own, and each method has one cutoff for them and the slab. Atoms count as bonded within 1.22 times the sum of their covalent radii plus 0.1 Å, and hollows of different stacking aren't told apart. Wavenumbers are with the slab held still, so by the reduced mass the stretch of a bond to one of its atoms is too low, by up to about half where that atom is much the lighter.", "search": "The learned potential PET-MAD relaxed 112 starts, which were made by docking it at random sites. It then tried 96 changes to the lowest. Another learned potential relaxed 144 more starts. DFT relaxed 5 of the proposed structures.", "known_errors": ["Against 9 binding energies of H, O and small molecules on Ru, Rh and Ir, derived from measurements, the mean absolute error was 0.33 eV (29% of the mean size) in rev-vdW-DF2, 0.49 (43%) in r²SCAN+rVV10, 0.33 (29%) in optB88-vdW and 0.29 (25%) in RPBE. In rev-vdW-DF2, all of them were too strong. RPBE's error is mostly that of NH₃ and two alkanes, which it binds too weakly or not at all. In rev-vdW-DF2, 7 differences between them of over 0.2 eV (0.61 on average) were 25% off, and 100% had the right sign. So rev-vdW-DF2 missed our pass mark (0.2 eV and 25%, with differences under 50% off and 85% right in sign). Trends between faces are barely tested. No measured case had a halogen, a precursor or a large ligand, or was on Mo or a compound.", "A random 75 early fragments were searched again, about three times as hard and from another seed. In rev-vdW-DF2 that found a state over 0.1 eV lower (3% of a mean formation energy) in 6 of them, by at most 0.8 eV. The larger ones among them had had about 50 to 65 starts on PET-MAD, where later ones have 112."], "first_starts_that_became_something_else_on_PET-MAD": {"cyclo[CCH(CHCCH)CH]*": 2, "cyclo[CCHCCHCHCH]*": 1, "cyclo[C(CH)CCHCHCH]*": 1}, "formation_energy_eV": {"reaction": "6 CH4(g) → CHCCHCHCHC* + 10 H2(g)", "rev-vdW-DF2": 5.26, "r²SCAN+rVV10": 5.74, "optB88-vdW": 5.51, "RPBE": 7.49, "range": "2.23 eV, 37% of their mean size (0.48 eV without RPBE)", "signs": "agree"}, "in_rev-vdW-DF2": {"bonded": "C to 3 Ir; C to 1 Ir (×3); C to 2 Ir (×2)", "bonds_to_the_slab_Å": {"C1–Ir(s)": [1.99, 2.01, 2.09], "C2–Ir(s)": [2.19], "C4–Ir(s)": [2.28], "C6–Ir(s)": [2.22], "C8–Ir(s)": [2.04, 2.15], "C9–Ir(s)": [2.06, 2.19]}, "own_bonds_Å": {"C1–C2": 1.43, "C2–C4": 1.48, "C4–C6": 1.43, "C6–C8": 1.46, "C8–C9": 1.41}, "bader_charge_e": -0.65, "bader_charges_e": {"C1": -0.37, "C2": -0.05, "C4": -0.05, "C6": -0.05, "C8": -0.2, "C9": -0.2}, "work_function_eV": {"clean": 5.75, "with_it": 4.68}, "d_band_centre_of_the_bonded_atoms_when_clean_eV": -2.13, "largest_move_of_a_slab_atom_Å": 0.3, "wavenumbers_cm-1": "215 246 306 339 344 439 466 505 526 537 571 616 770 782 816 833 885 926 1000 1062 1137 1162 1259 1318 1368 1398 3035 3042 3052 3072", "poses_and_their_eV_above_it_on_the_structures_mesh": [["C to 3 Ir; C to 1 Ir (×3); C to 2 Ir (×2)", 0.0], ["C to 3 Ir; C to 1 Ir (×3); C to 2 Ir (×2)", 0.06], ["C to 3 Ir; C to 1 Ir; C to 2 Ir", 0.26]], "structure_Å": "C1 0.00 0.00 1.28; C2 -1.13 -0.28 2.11; H3 -1.14 -1.14 2.79; C4 -2.16 0.76 2.32; H5 -3.03 0.45 2.90; C6 -1.92 2.17 2.23; H7 -2.55 2.84 2.82; C8 -0.70 2.70 1.62; C9 0.05 3.89 1.72; H10 0.03 4.60 2.56; Ir(s) -1.43 -0.84 0.02; Ir(s) 1.39 -0.82 0.12; Ir(s) 0.04 1.61 0.07; Ir(s) -2.81 1.57 0.29; Ir(s) -1.37 4.02 0.06; Ir(s) 1.38 3.96 0.15"}, "run_times": ["a search for a fragment's poses with the learned potential PET-MAD (106 atoms): 852 s on 16 vCPUs (AMD EPYC).", "relaxations with a learned potential, and not DFT (106 atoms): 8 s on one shared H100.", "rev-vdW-DF2 relaxation of a slab, 6 runs (96 to 106 atoms): 58 to 496 s each on 16 vCPUs (AMD EPYC).", "rev-vdW-DF2 single point on a slab, with a search for lower electronic states, 3 runs (96 to 106 atoms): 37 to 810 s each on 16 vCPUs (AMD EPYC).", "r²SCAN+rVV10 single point on a slab, with a search for lower electronic states, 2 runs (96 to 106 atoms): 276 to 392 s each on 16 vCPUs (AMD EPYC).", "optB88-vdW single point on a slab, with a search for lower electronic states, 2 runs (96 to 106 atoms): 70 to 155 s each on 16 vCPUs (AMD EPYC).", "RPBE single point on a slab, with a search for lower electronic states, 2 runs (96 to 106 atoms): 52 to 102 s each on 16 vCPUs (AMD EPYC).", "rev-vdW-DF2 force constants of an adsorbate by finite differences in the DFT code, 2 runs (106 atoms): 1,220 to 1,285 s each on 16 vCPUs (AMD EPYC)."]}